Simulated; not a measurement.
{"formula": "LiBaCoF6", "space_group": "P2_1/c", "property": "band gap", "method": {"name": "HSE06, without phonons or spin–orbit coupling", "program": "dft", "known_error": "In our tests on 44 magnetic insulators of 3d metals, HSE06 missed the measured gap, mostly an edge of absorption, by 0.7 eV on average, and was usually too wide."}, "notes": ["Excitations within a partly filled d shell can absorb light far below this gap.", "Coordinates of k are in the reciprocal axes of the conventional cell.", "The remaining notes are on the crystal's structure and ground state.", "r²SCAN+U can choose the wrong magnetic order, or give one to a crystal that really has none."], "values": {"band_gap_eV": 4.39, "gap_type": "direct", "valence_top_at": "zone-boundary point k = (0.5, 0, 0)", "conduction_bottom_at": "zone-boundary point k = (0.5, 0, 0)", "least_direct_gap_eV": 4.39, "sizes_of_the_largest_moments_within_atomic_spheres_μB": {"Co": 3.16, "F": 0.14}}, "structure": {"cell": {"a": 5.543, "b": 10.188, "c": 8.36, "beta": 91.28}, "sites": [["Li", "4e", 0.2324, 0.0772, 0.1944], ["Ba", "4e", 0.3126, 0.6996, -0.005], ["Co", "4e", 0.2242, 0.08, 0.768], ["F", "4e", 0.1037, 0.6309, 0.6863], ["F", "4e", 0.1075, 0.6007, 0.2852], ["F", "4e", 0.1423, 0.0999, 0.5519], ["F", "4e", 0.3234, 0.0909, 0.979], ["F", "4e", 0.3785, 0.2457, 0.2494], ["F", "4e", 0.4819, 0.5023, 0.8156]], "relaxed_in": "r²SCAN+U (U = 2.3 eV on Co)", "starting_structure": "a measured one from the Crystallography Open Database"}, "ground_state": {"method": "r²SCAN+U", "program": "dft", "energy_above_hull_meV_per_atom": 2, "band_gap_eV": 2.79, "magnetic_order": "antiferromagnetic"}, "notes_on_the_results": {"notes": ["The conduction bands are as low at the zone-boundary point k = (0, 0, 0.5), to within 0.01 eV."]}, "run_times": {"this_property": ["HSE06 single point with band energies (36 atoms, 20 k-points, bands at 6 k-points, spin-polarised): 4.7 min on 16 vCPUs (Intel Xeon)."]}}